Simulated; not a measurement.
{"formula": "Li2SrCeCl8", "space_group": "P2/m", "property": "band gap", "method": {"name": "HSE06, without phonons or spin–orbit coupling, but for the values that name the coupling", "program": "dft", "known_error": "In our three tests on gaps that end in an empty f level, HSE06 without spin–orbit coupling lay 0 to 1.1 eV above the measured optical gap."}, "notes": ["HSE06's band edges were sought on its k-mesh, at points where the ground state's bands lie at or near their edges, and where its own levels pointed to a narrower gap. So a place that symmetry doesn't fix is usually taken from those bands, and is only rough.", "The change that spin–orbit coupling makes to the gap is from HSE06 made self-consistent with it.", "Coordinates of k are in the reciprocal axes of the conventional cell."], "structure": {"cell": {"a": 6.056, "b": 8.57, "c": 6.131, "beta": 93.41}, "sites": [["Li", "2i", 0, 0.1969, 0], ["Sr", "1g", 0.5, 0, 0.5], ["Ce", "1h", 0.5, 0.5, 0.5], ["Cl", "2m", 0.2149, 0, 0.8428], ["Cl", "2n", 0.2413, 0.5, 0.8166], ["Cl", "4o", 0.2561, 0.2698, 0.3179]], "relaxed_in": "r²SCAN+rVV10", "starting_structure": "a calculated one from the Alexandria database"}, "values": {"band_gap_eV": 2.61, "gap_type": "direct", "valence_top_at": "near k = (0.42, 0.5, −0.27)", "conduction_bottom_at": "near k = (0.42, 0.5, −0.27)", "least_direct_gap_eV": 2.61, "band_gap_with_spin_orbit_eV": 2.46, "least_direct_gap_with_spin_orbit_eV": 2.46}, "ground_state": {"method": "r²SCAN+rVV10", "program": "dft", "energy_above_hull_meV_per_atom": 73, "band_gap_eV": 1.3, "magnetic_order": "none"}, "notes_on_the_results": {"notes": ["The valence bands are as high at Γ, to within 0.01 eV.", "The conduction bands are as low at the zone-boundary point k = (0, 0.5, 0), to within 0.01 eV."]}, "run_times": {"this_property": ["HSE06 single point with band energies, 2 runs (12 atoms, bands at 7 k-points): 88 s (12 k-points) and 3.3 min (60 k-points) on 16 vCPUs (Intel Xeon).", "r²SCAN+SOC single point with band energies (12 atoms, 24 k-points, with a search for the band edges over many further k-points): 21 s on 16 vCPUs (Intel Xeon).", "HSE06+SOC single point with band energies (12 atoms, 12 k-points, bands at 3 k-points): 5.3 min on 16 vCPUs (Intel Xeon).", "r²SCAN single point, 2 runs (12 atoms): 7 s (36 k-points) and 22 s (126 k-points) on 4 vCPUs.", "r²SCAN single point with band energies (12 atoms, 36 k-points, bands at 96 k-points): 18 s on 16 vCPUs (Intel Xeon).", "r²SCAN single point with band energies (12 atoms, 36 k-points, bands at 36 k-points): 13 s on 4 vCPUs (AMD EPYC).", "Together these used 2.9 vCPU-hours."]}}